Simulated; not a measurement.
{"formula": "Pt2Cu3Zn6", "space_group": "P1", "property": "electric field gradients and quadrupole couplings", "method": {"name": "r²SCAN", "program": "dft", "known_error": "These runs use's own PAW data, which differ from the ground state's."}, "notes": ["The gradients are for atoms at rest. Vzz is the tensor's principal value of largest size. A coupling is the size of eQVzz/h, for the isotope's tabulated quadrupole moment Q (Stone, IAEA, INDC(NDS)-0833, 2021). A site's number counts its element's sites in the structure's order.", "Spin–orbit coupling is left out, which can move the gradients at and beside Pt. In our tests it moved some heavy elements' by next to nothing, and Bi's in Bi₂Se₃ by over half."], "caution": "Some of these results are doubtful; see the notes after them.", "structure": {"cell": {"a": 4.561, "b": 6.02, "c": 5.981, "alpha": 108.01, "beta": 104.77, "gamma": 97.86}, "sites": [["Pt", "1a", 0, 0, 0], ["Pt", "1a", 0.0821, 0.7956, 0.3674], ["Cu", "1a", 0.6256, 0.6987, 0.5514], ["Cu", "1a", 0.7021, 0.523, 0.8999], ["Cu", "1a", 0.8996, 0.1734, 0.6365], ["Zn", "1a", 0.1601, 0.6225, 0.7264], ["Zn", "1a", 0.255, 0.4451, 0.0844], ["Zn", "1a", 0.3556, 0.2558, 0.4614], ["Zn", "1a", 0.4507, 0.0713, 0.8088], ["Zn", "1a", 0.5484, 0.8871, 0.1902], ["Zn", "1a", 0.8014, 0.3492, 0.2723]], "relaxed_in": "r²SCAN", "starting_structure": "a calculated one from the Alexandria database"}, "values": {"sites": {"Pt1": {"Vzz_1e21_V_per_m2": -5.73, "asymmetry": 0.86, "Vzz_axis": "towards a neighbouring Pt"}, "Pt2": {"Vzz_1e21_V_per_m2": -4.35, "asymmetry": 0.81, "Vzz_axis": "at 36° to its shortest bond (to Zn)"}, "Cu1": {"Vzz_1e21_V_per_m2": -2.55, "asymmetry": 0.8, "isotope": "63Cu", "quadrupole_coupling_size_MHz": 13.5, "highest_NQR_line_MHz": 7.46}, "Cu2": {"Vzz_1e21_V_per_m2": -1.83, "asymmetry": 0.36, "isotope": "63Cu", "quadrupole_coupling_size_MHz": 9.73, "highest_NQR_line_MHz": 4.97}, "Cu3": {"Vzz_1e21_V_per_m2": 2.85, "asymmetry": 0.41, "isotope": "63Cu", "quadrupole_coupling_size_MHz": 15.2, "highest_NQR_line_MHz": 7.79}, "Zn1": {"Vzz_1e21_V_per_m2": 3.42, "asymmetry": 0.67, "isotope": "67Zn", "quadrupole_coupling_size_MHz": 10.1, "highest_NQR_line_MHz": 2.82}, "Zn2": {"Vzz_1e21_V_per_m2": -3.44, "asymmetry": 0.64, "isotope": "67Zn", "quadrupole_coupling_size_MHz": 10.1, "highest_NQR_line_MHz": 2.85}, "Zn3": {"Vzz_1e21_V_per_m2": -3.96, "asymmetry": 0.38, "isotope": "67Zn", "quadrupole_coupling_size_MHz": 11.7, "highest_NQR_line_MHz": 3.41}, "Zn4": {"Vzz_1e21_V_per_m2": -3.66, "asymmetry": 0.84, "isotope": "67Zn", "quadrupole_coupling_size_MHz": 10.8, "highest_NQR_line_MHz": 2.93}, "Zn5": {"Vzz_1e21_V_per_m2": -4.8, "asymmetry": 0.51, "isotope": "67Zn", "quadrupole_coupling_size_MHz": 14.2, "highest_NQR_line_MHz": 4.06}, "Zn6": {"Vzz_1e21_V_per_m2": 4.01, "asymmetry": 0.92, "isotope": "67Zn", "quadrupole_coupling_size_MHz": 11.8, "highest_NQR_line_MHz": 3.17}}}, "ground_state": {"method": "r²SCAN", "program": "dft", "energy_above_hull_meV_per_atom": 58, "magnetic_order": "none"}, "notes_on_the_results": {"notes": ["By Löwdin's projections in the DFT code, Pt1's d orbitals hold 9.35 electrons, and dxy + dx²−y² − (dxz + dyz)/2 − dz² is +0.02, with z along the axis of Vzz; Pt2's d orbitals hold 9.35 electrons, and dxy + dx²−y² − (dxz + dyz)/2 − dz² is +0.02, with z along the axis of Vzz. These counts move charge from anions to cations, so they compare only between sites with like neighbours, and to about 0.03 electron. A positive imbalance makes Vzz more positive, but uneven p orbitals, which aren't counted, often outweigh it.", "The gradient at Pt1 and Pt2 is what is left of large parts that cancel.", "At Cu1, Cu2, Cu3, Zn1, Zn2, Zn3, Zn4, Zn5 and Zn6, a coarser mesh of k-points may change the gradient by up to a quarter, or by 0.04 × 10²¹ V/m² where it is small.", "We haven't compared a gradient at Pt1 and Pt2 with measurement, so the known error doesn't cover it.", "Where the asymmetry is near 1, Vzz's sign and axis say little."]}, "run_times": {"this_property": ["r²SCAN single point with electric field gradients (11 atoms, 1,386 k-points): 86 s on 16 vCPUs (Intel Xeon).", "r²SCAN single point with electric field gradients on a coarser k-mesh as a check (11 atoms, 616 k-points): 80 s on 4 vCPUs (Intel Xeon).", "r²SCAN single point (11 atoms, 616 k-points): 58 s on 16 vCPUs (AMD EPYC).", "Together these used 44 vCPU-minutes."]}}